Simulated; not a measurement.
{"formula": "GaS", "space_group": "Pnnm", "property": "effective masses", "method": {"name": "r²SCAN without spin–orbit coupling or phonons, as the bare bands' conductivity masses, averaged over each edge's carriers at 300 K", "program": "The DFT code and BoltzTraP2 26.3.1", "known_error": "In our tests against HSE06 with spin–orbit coupling, r²SCAN's mean masses were 8% off for the electrons of 12 semiconductors and 13% off for the holes of nine, which were mostly too light."}, "notes": ["A carrier's mass is the harmonic mean over directions.", "The distance to the next band is the least at one k-point, among the states within 0.1 eV of the edge.", "Coordinates of k are in the reciprocal axes of the conventional cell.", "The remaining notes are on the crystal's structure and ground state.", "The gap in r²SCAN is typically 20 to 30% too narrow, by our tests."], "values": {"electron_mass_mₑ": 0.72, "electron_masses_by_direction_mₑ": {"along b": 0.5, "along c": 0.83, "along a": 1.0}, "electron_density_of_states_mass_mₑ": 1.9, "effective_density_of_conduction_states_at_300_K_per_cm3": 6.4e+19, "conduction_bottom_at": "near k = (0.3, 0.17, 0.5)", "distance_to_the_next_conduction_band_eV": 0.0, "hole_mass_mₑ": 0.74, "hole_masses_by_direction_mₑ": {"along a": 0.5, "along b": 0.68, "along c": 1.8}, "hole_density_of_states_mass_mₑ": 1.3, "effective_density_of_valence_states_at_300_K_per_cm3": 3.7e+19, "valence_top_at": "near k = (0, 0.22, 0)", "distance_to_the_next_valence_band_eV": 0.28}, "structure": {"cell": {"a": 5.473, "b": 9.137, "c": 3.653}, "sites": [["Ga", "4g", 0.079, 0.1258, 0], ["S", "4g", 0.1691, 0.6664, 0]], "relaxed_in": "r²SCAN", "starting_structure": "a calculated one from the Alexandria database"}, "ground_state": {"method": "r²SCAN", "program": "dft", "energy_above_hull_meV_per_atom": 66, "magnetic_order": "none"}, "notes_on_the_results": {"notes": ["The remaining notes are on the crystal's structure and ground state.", "The crystal lies 66 meV per atom above another structure of this formula, a measured one (COD 9008966) in space group P6_3/mmc."]}, "run_times": {"this_property": ["r²SCAN single point with band energies, 2 runs (8 atoms, 60 k-points): 6 s (bands at 2 k-points) and 10 s (bands at 64 k-points) on 4 vCPUs (AMD EPYC).", "r²SCAN single point with band energies, 5 runs (8 atoms, 60 k-points): from 7 s (bands at 252 k-points) to 12 s (bands at 320 k-points) on 16 vCPUs (AMD EPYC), summing to 43 s.", "BoltzTraP2, band interpolation and Boltzmann transport (8 atoms, 4 bands, 791 irreducible k-points): 28 s on 4 vCPUs (Intel Xeon).", "Together these used 14 vCPU-minutes."]}}